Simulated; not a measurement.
{"material": "amorphous Si₂₅As₅Se₇₀", "nominal_atomic_percent": {"As": 5.0, "Se": 70.0, "Si": 25.0}, "how_its_cells_were_made": "A learned potential (a NEP) cooled 6 melts of about 100 atoms (starting temperature 1200 K) at 0.7 K/ps, under 0.3 GPa, and another, PET-MAD, annealed them. VASP, in r²SCAN+rVV10 without spin, then relaxed each glass's atoms and volume at 0 K. The melts were cooled under a load, which was chosen to bring six trial glasses near their measured densities. So fast a quench leaves more disorder than a real glass has, and the composition may really crystallise or unmix.", "cell": "Number 2 of 6. One cell's values scatter about the glass's.", "atoms_in_the_cell": {"As": 6, "Se": 71, "Si": 25}, "structure": {"method": "A learned potential's quench, last relaxed in r²SCAN+rVV10 by our DFT code.", "cubic_cell_side_angstrom": 14.753, "positions_angstrom": {"As": [[7.82, 9.99, 3.78], [14.71, 11.17, 5.4], [6.14, 5.63, 13.24], [4.12, 10.16, 6.22], [4.77, 4.26, 2.69], [1.54, 13.7, 0.72]], "Se": [[7.01, 4.95, 2.08], [5.43, 9.64, 10.49], [10.66, 3.9, 9.08], [9.68, 13.61, 4.73], [9.44, 2.36, 2.86], [14.64, 1.25, 6.32], [14.28, 3.51, 6.91], [3.42, 8.12, 14.02], [7.68, 12.5, 11.57], [2.66, 10.68, 8.08], [6.29, 0.16, 13.88], [7.42, 3.65, 13.66], [4.42, 2.8, 0.79], [12.1, 6.43, 6.66], [7.24, 11.33, 5.75], [12.61, 11.85, 0.18], [4.3, 14.37, 8.72], [10.23, 9.7, 6.2], [8.86, 7.06, 8.48], [13.18, 2.33, 0.29], [12.81, 9.87, 8.54], [1.98, 8.2, 10.63], [0.15, 5.15, 13.83], [2.81, 3.24, 8.86], [2.02, 0.17, 2.73], [7.94, 5.32, 7.21], [4.57, 7.4, 7.9], [11.62, 8.92, 2.25], [7.25, 8.5, 0.93], [6.45, 11.41, 2.37], [12.79, 5.54, 2.17], [1.91, 0.93, 14.1], [12.88, 12.58, 6.13], [0.86, 0.13, 8.15], [6.67, 3.93, 9.98], [2.57, 8.7, 5.02], [10.69, 12.36, 3.01], [2.97, 5.0, 5.51], [3.97, 6.5, 2.17], [9.5, 9.83, 10.11], [7.95, 7.03, 12.45], [6.48, 3.11, 5.35], [9.59, 14.09, 14.58], [9.65, 10.34, 13.86], [3.61, 12.44, 0.47], [8.92, 1.27, 11.33], [0.66, 7.95, 1.82], [12.74, 8.08, 13.83], [11.08, 4.46, 12.98], [6.24, 14.62, 3.85], [6.35, 0.34, 7.8], [2.76, 10.76, 1.88], [13.81, 8.91, 5.04], [5.02, 5.1, 11.2], [10.04, 1.85, 6.28], [12.27, 6.76, 10.36], [1.23, 3.66, 2.45], [8.83, 7.09, 14.61], [4.11, 11.14, 11.75], [0.96, 6.5, 7.91], [3.36, 1.33, 5.63], [6.36, 8.13, 4.39], [10.07, 12.8, 8.36], [3.68, 12.24, 5.05], [5.25, 1.1, 11.98], [11.45, 12.86, 11.59], [13.69, 3.12, 11.07], [12.69, 0.62, 3.52], [0.83, 10.43, 13.39], [9.01, 5.38, 5.05], [14.5, 12.02, 3.13]], "Si": [[3.62, 8.99, 9.25], [12.26, 8.72, 6.64], [13.22, 3.7, 13.22], [14.29, 4.19, 1.05], [8.73, 3.13, 4.89], [7.03, 2.52, 11.73], [8.21, 14.38, 12.77], [5.83, 12.42, 4.32], [5.62, 1.01, 5.72], [1.6, 4.4, 7.26], [13.22, 7.59, 1.25], [12.66, 13.09, 3.93], [10.95, 6.12, 8.62], [2.87, 1.17, 7.85], [11.6, 9.76, 0.13], [2.66, 9.49, 12.38], [1.81, 9.32, 0.36], [9.62, 12.08, 10.49], [10.63, 10.58, 8.25], [10.76, 12.34, 13.7], [2.38, 1.95, 1.34], [6.17, 7.05, 2.38], [10.55, 0.9, 4.24], [2.74, 7.02, 6.54], [11.91, 4.56, 10.86]]}}, "density": {"method": "The volume that VASP's r²SCAN+rVV10 gave after the learned potential's quench.", "known_error": "It was about 4% under the measured density in 32 chalcogenide glasses and films.", "g_per_cm3": 3.5}, "thermal_conductivity": {"method": "Calculated by the harmonic theory of Allen and Feldman, in r²SCAN+rVV10 without spin, by our plane-wave PAW DFT code. That relaxed the cell's atoms again at its volume, to 0.003 eV/Å, and found its force constants by perturbation theory, at 300 eV and Γ. They were interpolated to 4×4×4 wavevectors, with the long-ranged forces of the Born charges. A mode's diffusivity sums its couplings to the others by the heat flux, and we gave that sum's delta function a Gaussian's standard deviation of 0.44 meV, which is four spacings of the lower half of the modes. The modes have Bose–Einstein statistics, and the structure is frozen at every temperature. Anharmonicity, the long free paths of sound waves, any electrons' heat and a film's interfaces are left out.", "known_error": "It usually reads low, and it failed its check on changes. For about 35 chalcogenide glasses and films at room temperature, it gave a median of about 0.75 of the measured value, and 0.6 to 1.15 for eight in ten. Most bulk selenides read about 0.7, as did Ge₂Sb₂Te₅, the best-measured film, while one laboratory's films and two Te-rich glasses mostly read high. It followed the changes among bulk Ge–Ga–Se glasses, but among like tellurides it did worse than assuming none. Other temperatures are unchecked, and many such glasses soften or crystallise below 600 K.", "at_300_k_w_per_m_k": 0.128, "along_x_y_and_z_at_300_k_w_per_m_k": [0.096, 0.161, 0.128], "by_temperature_w_per_m_k": {"100 K": 0.107, "150 K": 0.117, "200 K": 0.122, "250 K": 0.126, "300 K": 0.128, "400 K": 0.131, "500 K": 0.132, "600 K": 0.133}}, "dielectric_response": {"method": "Perturbation theory in r²SCAN+rVV10 by our DFT code, on one shifted k-point, with the ions' part from the harmonic modes at Γ. One soft mode can dominate that part in a cell.", "known_error": "These weren't checked against measurements, and defect levels in a quenched cell's gap can inflate them. In 99 chalcogenide cells the electronic constant was a median 6% above that of a method in VASP, and the static one 9%.", "electronic_dielectric_constant": 4.85, "static_dielectric_constant": 6.08, "mean_born_charges_e": {"As": 1.65, "Se": -0.91, "Si": 2.19}}, "run_times": ["r²SCAN+rVV10 relaxation, perturbation theory with a field and Allen–Feldman sums in our DFT code (102 atoms): 966 s on 16 vCPUs (AMD EPYC)."]}